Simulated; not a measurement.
{"formula": "Pb2ZrF8", "space_group": "Pnma", "property": "effective masses", "method": {"name": "r²SCAN without spin–orbit coupling or phonons, as the bare bands' conductivity masses, averaged over each edge's carriers at 300 K", "program": "The DFT code and BoltzTraP2 26.3.1"}, "notes": ["A carrier's mass is the harmonic mean over directions.", "The distance to the next band is the least at one k-point, among the states within 0.1 eV of the edge.", "Spin–orbit coupling on its heavy atoms can change the masses markedly.", "Coordinates of k are in the reciprocal axes of the conventional cell.", "The remaining notes are on the crystal's structure and ground state.", "The gap of a halide in r²SCAN is typically 25 to 35% too narrow, by our tests.", "With spin–orbit coupling a gap in r²SCAN is usually too narrow, so it needn't be nearer the real one than the gap without."], "caution": "Some of these results are doubtful; see the notes after them.", "values": {"electron_mass_mₑ": 3.9, "electron_masses_by_direction_mₑ": {"along b": 2.2, "along a": 5.7, "along c": 7.5}, "electron_density_of_states_mass_mₑ": 6.4, "effective_density_of_conduction_states_at_300_K_per_cm3": 4.1e+20, "conduction_bottom_at": "near k = (0, 0, 0.22)", "distance_to_the_next_conduction_band_eV": 0.0, "hole_mass_mₑ": 3.9, "hole_masses_by_direction_mₑ": {"along b": 2.6, "along c": 3.1, "along a": 14}, "hole_density_of_states_mass_mₑ": 11, "effective_density_of_valence_states_at_300_K_per_cm3": 9.5e+20, "valence_top_at": "near k = (0.05, 0.4, 0.03)", "distance_to_the_next_valence_band_eV": 0.0}, "structure": {"cell": {"a": 9.584, "b": 5.474, "c": 11.628}, "sites": [["Pb", "4c", 0.0313, 0.25, 0.1673], ["Pb", "4c", 0.151, 0.25, 0.5601], ["Zr", "4c", 0.2587, 0.25, 0.8598], ["F", "4c", 0.3517, 0.25, 0.0262], ["F", "4c", 0.3566, 0.25, 0.6862], ["F", "8d", 0.093, 0.0183, 0.3597], ["F", "8d", 0.1421, 0.0038, 0.9622], ["F", "8d", 0.1476, 0.0093, 0.7512]], "relaxed_in": "r²SCAN", "starting_structure": "a calculated one from the Materials Project"}, "ground_state": {"method": "r²SCAN", "program": "dft", "energy_above_hull_meV_per_atom": 4, "magnetic_order": "none"}, "notes_on_the_results": {"notes": ["HSE06 puts the conduction bottom near k = (0.42, 0.43, 0), so the electrons' masses may differ from these.", "HSE06 puts the valence top near k = (0.42, 0.43, 0), so the holes' masses may differ from these.", "The remaining notes are on the crystal's structure and ground state.", "The ground state's band edges weren't searched for again with spin–orbit coupling, so its gap with that may be too wide."], "on_the_method": {"known_error": "We have no test on bands as narrow as its electrons' and holes', whose masses depend strongly on the functional, and whose real carriers often hop as small polarons."}}, "run_times": {"this_property": ["r²SCAN single point with band energies, 6 runs (44 atoms, 16 k-points): from 13 s (bands at 26 k-points) to 2.2 min (bands at 320 k-points) on 16 vCPUs, summing to 7.8 min.", "r²SCAN single point with band energies (44 atoms, 16 k-points, bands at 2 k-points): 19 s on 4 vCPUs (AMD EPYC).", "BoltzTraP2, band interpolation and Boltzmann transport (44 atoms, 18 bands, 465 irreducible k-points): 15 s on 4 vCPUs (AMD EPYC).", "Together these used 2.1 vCPU-hours."]}}